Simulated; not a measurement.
{"formula": "YAlTe2", "space_group": "Pm", "property": "lattice thermal conductivity", "of": {"temperature_K": 300}, "method": {"name": "the phonons' Boltzmann equation with three-phonon, four-phonon and isotope scattering but none by electrons, and wave-like tunnelling between branches, on forces from r²SCAN+rVV10", "program": "The DFT code, phono3py 4.13 and FourPhonon 1.3, with our own scripts for the force constants", "known_error": "In our test of r²SCAN near 300 K on 44 crystals that are bonded in three dimensions, it lay typically 13% above single crystals' measured values and 50% above polycrystals', and one in ten was off by a factor of 2. None of those was a metal or a magnet, or held hydrogen."}, "notes": ["The crystal is taken as perfectly ordered, and any mixing of its elements on one kind of site, as in a solid solution, would usually lower the conductivity, and greatly if their masses differ widely.", "The conductivity is a mean over directions, for the perfect lattice as it is at 0 K, whether or not that survives to this temperature.", "The force constants were fitted to the forces in 250 randomly displaced supercells, without the long-range forces of Born charges, for which the crystal's gap in r²SCAN+rVV10 is too narrow.", "The strongest bonds set the cubic forces' share, which says little of a loosely held atom.", "The carriers' medians are weighted by the heat that each mode carries, and that of the free path needn't be the product of the other two. These medians follow whichever modes still carry the heat, so more scattering can raise them.", "Branches are counted from the lowest at each wavevector.", "The phonons' mesh has 3,757 wavevectors, and a listed mode's share of the heat is that of all its equivalent wavevectors together. The modes nearest Γ also stand for the longer waves that the mesh misses, so their shares, and those of the lowest frequencies, depend on the mesh.", "Tunnelling between branches is in the conductivity, and is left out of the shares of the heat and of the medians.", "The grains' walls are taken to scatter every phonon. The values by axis within one grain include tunnelling.", "As calculated, the crystal has no gap, or one of under 0.1 eV. Heat that electrons carry, which is most of a good metal's, is left out, and so is their scattering of phonons.", "An element's sites are numbered in the order in which the structure lists them.", "The heat capacity and the diffusivity too are the vibrations' alone.", "Wavevectors q are in the reciprocal axes of the conventional cell.", "The values leave out spin–orbit coupling."], "caution": "The crystal's structure or ground state is in some doubt; see the notes after the results.", "structure": {"cell": {"a": 4.261, "b": 4.252, "c": 6.21, "beta": 109.81}, "sites": [["Y", "1a", 0, 0, 0], ["Al", "1b", 0.2663, 0.5, 0.384], ["Te", "1a", 0.715, 0, 0.4076], ["Te", "1b", 0.4199, 0.5, 0.8376]], "relaxed_in": "r²SCAN+rVV10", "starting_structure": "a calculated one from the Alexandria database"}, "values": {"conductivity_W_per_m_K": 4.0, "conductivity_by_axis_W_per_m_K": {"a": 4.5, "b": 4.5, "c": 3.1}, "principal_conductivities_W_per_m_K": [2.8, 4.5, 4.5], "isotopically_pure_conductivity_W_per_m_K": 4.0, "conductivity_in_100_nm_grains_W_per_m_K": 3.0, "conductivity_by_axis_within_one_100_nm_grain_W_per_m_K": {"a": 3.5, "b": 3.4, "c": 2.2}, "frequency_below_which_heat_is_carried_in_100_nm_grains_cm-1": {"50%": 67, "90%": 121}, "percent_of_heat_by_the_lowest_three_branches_in_100_nm_grains": 73, "lattice_thermal_diffusivity_mm2_per_s": 2.6, "isochoric_heat_capacity_MJ_per_m3_K": 1.5, "heat_carriers": {"median_free_path_nm": 21, "median_speed_km_per_s": 2.2, "median_lifetime_ps": 9.6, "percent_of_heat_capacity_that_carries_half_the_heat": 3.0}, "frequency_below_which_heat_is_carried_cm-1": {"50%": 58, "90%": 114}, "percent_of_heat_by_frequency_cm-1": {"0 to 20": 11, "20 to 40": 18, "40 to 60": 23, "60 to 80": 20, "80 to 100": 11, "100 to 120": 9, "120 to 140": 2, "140 to 160": 1, "over 160": 4}, "percent_of_heat_by_branch": {"1": 29, "2": 24, "3": 25, "4": 4, "5": 5, "6": 5, "7 to 12": 8}, "modes_that_carry_the_most_heat": [{"branch": 3, "at": "q = (0, 1/17, 0)", "equivalent_wavevectors": 2, "frequency_cm-1": 19, "speed_km_per_s": 4.0, "lifetime_ps": 110, "percent_of_heat": 1.9}, {"branch": 3, "at": "q = (0, 1/17, 1/13)", "equivalent_wavevectors": 4, "frequency_cm-1": 27, "speed_km_per_s": 4.1, "lifetime_ps": 47, "percent_of_heat": 1.4}, {"branch": 1, "at": "q = (0, 1/17, 0)", "equivalent_wavevectors": 2, "frequency_cm-1": 12, "speed_km_per_s": 2.6, "lifetime_ps": 150, "percent_of_heat": 1.0}, {"branch": 3, "at": "q = (0, 0, 1/13)", "equivalent_wavevectors": 2, "frequency_cm-1": 18, "speed_km_per_s": 4.1, "lifetime_ps": 61, "percent_of_heat": 0.9}, {"branch": 1, "at": "q = (0, 0, 1/13)", "equivalent_wavevectors": 2, "frequency_cm-1": 12, "speed_km_per_s": 2.6, "lifetime_ps": 140, "percent_of_heat": 0.9}, {"branch": 2, "at": "q = (0, 0, 1/13)", "equivalent_wavevectors": 2, "frequency_cm-1": 12, "speed_km_per_s": 2.7, "lifetime_ps": 120, "percent_of_heat": 0.8}, {"branch": 3, "at": "q = (1/17, 1/17, −1/13)", "equivalent_wavevectors": 4, "frequency_cm-1": 32, "speed_km_per_s": 4.4, "lifetime_ps": 23, "percent_of_heat": 0.7}, {"branch": 1, "at": "q = (1/17, 0, 0)", "equivalent_wavevectors": 2, "frequency_cm-1": 12, "speed_km_per_s": 2.7, "lifetime_ps": 90, "percent_of_heat": 0.7}], "heat_capacity_weighted_anharmonic_linewidth_percent_of_frequency": 1.8, "cubic_forces_at_classical_thermal_displacements_percent_of_harmonic": 18, "four_phonon_percent_of_heat_carrying_phonons_scattering": 8, "tunnelling_percent_of_conductivity": 1}, "ground_state": {"method": "r²SCAN+rVV10", "program": "dft", "energy_above_hull_meV_per_atom": 85, "magnetic_order": "none"}, "notes_on_the_results": {"notes": ["The direction of the lowest principal value lies 4° from the normal to a and b.", "The conductivity would be 10% higher without four-phonon scattering, and 1% lower in the relaxation-time approximation.", "Our own correction for the longest sound waves, which phono3py's mesh samples poorly, gives 6% of the conductivity.", "By the fitted force constants, the lowest optical mode at Γ is 78 cm⁻¹, moving the atoms mostly along b, with 80% of its kinetic energy on Te (58% on Te1 and 22% on Te2) and 18% on Y; and the lowest mode of the waves that double the cell, at q = (0, 0, 1/2), is 58 cm⁻¹, moving the atoms mostly along b, with 59% of its kinetic energy on Te (34% on Te2 and 24% on Te1) and 34% on Y. A mode can be low because its atoms are heavy, so these shares needn't show which atom is held most loosely.", "A separate calculation of its harmonic spectrum, by frozen waves, found no imaginary mode at its own wavevectors.", "The remaining notes are on the crystal's structure and ground state.", "In r²SCAN+rVV10, a gap as narrow as this crystal's is often half the real one, or less."]}, "run_times": {"this_property": ["Drawing of randomly displaced supercells: 1 s on 4 vCPUs (AMD EPYC).", "r²SCAN+rVV10 single point, 254 runs: from 6 s (16 atoms, 36 k-points) to 37 s (32 atoms, 4×4×4 k-mesh) on 16 vCPUs, summing to 57 min.", "phono3py and FourPhonon, phonon Boltzmann transport with three-phonon scattering and randomly sampled four-phonon processes, after a fit of force constants to given forces (4 atoms, 3,757 three-phonon q-points): 7.3 min on 16 vCPUs (AMD EPYC).", "Together these used 17 vCPU-hours."]}}